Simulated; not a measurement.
{"formula": "C6H15Cl3N3P3", "space_group": "P-1", "property": "relaxed structure and formation energy", "method": {"name": "r²SCAN+rVV10", "program": "dft", "known_error": "On molecular and organic crystals with hydrogen in our tests, none with a Hubbard U, it put 14 formation energies 0.1 eV per atom below their measured enthalpies, and made volumes 5% too small, on average. Its competing phases and elements may have used any of our builds. Put on one zero, their energies agreed within 0.13 meV per atom in nine of ten, but about one magnetic run in fifty ended in another state."}, "notes": ["The hull is built from a list of measured and predicted phases of these elements, in the same method. Most of those were relaxed by a learned potential and then loosely by DFT, which in a few left the potential's cell as it was.", "The formation energy leaves out zero-point energy, which matters with so much hydrogen.", "The cohesive energy is relative to free atoms, and not to free molecules.", "An organic compound can lie far above the hull and still keep, since its bonds change only over high barriers.", "The groups are judged by their atoms' distances, and leave out bonds to metals.", "A label such as C1 counts that element's sites, in the structure's order.", "The formation energy is relative to graphite, H₂ molecules, black P (measured enthalpies usually start from red P or else from white P, which lies higher), N₂ molecules and Cl₂ molecules.", "Our list of phases has no other structure of this formula, so none was compared.", "In a crystal of molecules, the gap in r²SCAN+rVV10 was typically 35 to 45% narrower than by G₀W₀ in our tests."], "structure": {"cell": {"a": 5.517, "b": 10.19, "c": 12.242, "alpha": 89, "beta": 81.53, "gamma": 79.09}, "sites": [["C", "2i", 0.0057, 0.1248, 0.3292], ["C", "2i", 0.2327, 0.015, 0.3322], ["C", "2i", 0.2672, 0.5018, 0.3607], ["C", "2i", 0.3218, 0.7299, 0.9746], ["C", "2i", 0.428, 0.2424, 0.0792], ["C", "2i", 0.4684, 0.5726, 0.6372], ["H", "2i", 0.0181, 0.8454, 0.7553], ["H", "2i", 0.0294, 0.2122, 0.3739], ["H", "2i", 0.1649, 0.9066, 0.6316], ["H", "2i", 0.1517, 0.4388, 0.3293], ["H", "2i", 0.1669, 0.7986, 0.9458], ["H", "2i", 0.1763, 0.5323, 0.4443], ["H", "2i", 0.2619, 0.9925, 0.4175], ["H", "2i", 0.301, 0.629, 0.9538], ["H", "2i", 0.2755, 0.3135, 0.0518], ["H", "2i", 0.3566, 0.506, 0.6088], ["H", "2i", 0.4024, 0.0455, 0.2907], ["H", "2i", 0.3791, 0.6091, 0.7194], ["H", "2i", 0.4143, 0.2515, 0.1689], ["H", "2i", 0.4067, 0.1415, 0.06], ["H", "2i", 0.4698, 0.6575, 0.5816], ["P", "2i", 0.1789, 0.7647, 0.3719], ["P", "2i", 0.2017, 0.9001, 0.1428], ["P", "2i", 0.2755, 0.5912, 0.1569], ["N", "2i", 0.2136, 0.8865, 0.2801], ["N", "2i", 0.2568, 0.6253, 0.2929], ["N", "2i", 0.2893, 0.7401, 0.0979], ["Cl", "2i", 0.1038, 0.4311, 0.8522], ["Cl", "2i", 0.1926, 0.0675, 0.8647], ["Cl", "2i", 0.2279, 0.2172, 0.5895]], "relaxed_in": "r²SCAN+rVV10", "before_relaxation": {"source": "a measured one from the Crystallography Open Database", "space_group": "P-1", "cell": {"a": 5.637, "b": 10.146, "c": 12.707, "alpha": 87.48, "beta": 82.31, "gamma": 79.72}, "sites": [["C", "2i", 0.0208, 0.108, 0.3395], ["C", "2i", 0.2503, 0.0016, 0.3292], ["C", "2i", 0.2719, 0.4861, 0.3575], ["C", "2i", 0.3176, 0.7298, 0.9858], ["C", "2i", 0.4406, 0.2377, 0.0633], ["C", "2i", 0.473, 0.5883, 0.6403], ["H", "2i", 0.0207, 0.8632, 0.7314], ["H", "2i", 0.0491, 0.1851, 0.3769], ["H", "2i", 0.1134, 0.9295, 0.6203], ["H", "2i", 0.1754, 0.4271, 0.3284], ["H", "2i", 0.1857, 0.7941, 0.9579], ["H", "2i", 0.1972, 0.5075, 0.4311], ["H", "2i", 0.2998, 0.9796, 0.4007], ["H", "2i", 0.3044, 0.6389, 0.9646], ["H", "2i", 0.3093, 0.301, 0.0359], ["H", "2i", 0.3769, 0.5312, 0.6104], ["H", "2i", 0.3829, 0.0392, 0.2858], ["H", "2i", 0.3994, 0.6124, 0.7127], ["H", "2i", 0.4258, 0.2447, 0.1406], ["H", "2i", 0.4295, 0.1463, 0.0452], ["H", "2i", 0.4764, 0.6699, 0.5963], ["P", "2i", 0.1864, 0.7501, 0.3679], ["P", "2i", 0.2012, 0.8943, 0.1479], ["P", "2i", 0.2714, 0.5843, 0.1615], ["N", "2i", 0.2203, 0.8752, 0.2796], ["N", "2i", 0.2597, 0.6134, 0.2922], ["N", "2i", 0.2839, 0.7356, 0.1051], ["Cl", "2i", 0.095, 0.4397, 0.8482], ["Cl", "2i", 0.1801, 0.073, 0.8586], ["Cl", "2i", 0.2033, 0.2343, 0.5971]]}}, "values": {"formation_energy_eV_per_atom": -0.282, "energy_above_hull_meV_per_atom": 174, "cohesive_energy_eV_per_atom": 3.96, "band_gap_eV": 3.38, "gap_is_direct": true, "least_direct_gap_eV": 3.38, "density_g_per_cm3": 1.63, "volume_Å3_per_atom": 11.14, "magnetic_order": "none", "covalent_groups_of_non_metals_per_formula_unit": {"C6H15Cl3N3P3": 1}, "dimensions_of_bonding": 0, "is_polar": false, "nearest_neighbours_Å": {"C–H": 1.09, "C–N": 1.49, "P–N": 1.68, "P–Cl": 2.15}, "neighbours": {"C1, C5 and C6": "3 H at 1.09 Å and 1 C at 1.51 to 1.52 Å", "C2, C3 and C4": "2 H at 1.09 to 1.10 Å (106 to 107° apart), 1 N at 1.49 to 1.50 Å and 1 C at 1.51 to 1.52 Å (N–C–C 112 to 114°)", "H1, H2, H3, H4, H5, H6, H7, H8, H9, H10, H11, H12, H13, H14 and H15": "1 C at 1.09 to 1.10 Å", "P1, P2 and P3": "2 N at 1.68 to 1.69 Å (103° apart) and 1 Cl at 2.15 to 2.20 Å", "N1, N2 and N3": "1 C at 1.49 to 1.50 Å and 2 P at 1.68 to 1.69 Å", "Cl1, Cl2 and Cl3": "1 P at 2.15 to 2.20 Å"}, "lowest_mixture_of_other_formulas": [{"formula": "NH4Cl", "space_group": "P-43m", "share_of_atoms": 0.6, "formation_energy_eV_per_atom": -0.706, "structure_is_from": "the Materials Project"}, {"formula": "C", "share_of_atoms": 0.175}, {"formula": "CH4", "space_group": "I-43m", "share_of_atoms": 0.125, "formation_energy_eV_per_atom": -0.258, "structure_is_from": "the Materials Project"}, {"formula": "P", "share_of_atoms": 0.1}], "energy_above_that_mixture_meV_per_atom": 174}, "measured": ["Measured at 180 K: a = 5.637 Å, b = 10.146 Å, c = 12.707 Å, α = 87.48°, β = 82.31° and γ = 79.72° (Dalton transactions, 2005; COD 7008658). The relaxed volume is 5.7% smaller. In the measured cell, the relaxed fractional coordinates put every atom but H within 0.23 Å of its measured place, and every H within 0.38 Å. A measured place of H is often rough, above all where it was found with X-rays, which hardly see H and put it too near the atom that it is bonded to.", "Measured: volume 11.81 Å³/atom (180 K, diffraction)."], "notes_on_the_results": {"notes": ["DFT reaches this structure both by itself and after a learned potential has taken the relaxation's first steps. No distortion of lower symmetry was looked for, except any that an order of spins or orbitals brings, so the crystal may be unstable against one.", "Its volume ends 6% smaller than in the measured structure from which it began. The calculation leaves out thermal and zero-point expansion.", "Through its 2 N and 1 Cl, each P shares corners with 2 P (P–N–P 134 to 135°). That count leaves out C.", "The strongest bonds, judged by their lengths, form separate C₆H₁₅P₃N₃Cl₃ groups, and the shortest contact between those is H–H at 2.36 Å. Between atoms other than H it is P–Cl at 3.37 Å.", "No moments survive from a start with parallel spins.", "The band gap is direct, at the zone-boundary point k = (0.5, 0.5, 0). Here k is in the reciprocal axes of the conventional cell."]}, "run_times": {"relaxation_and_ground_state": ["The learned potential PET-MAD, first guess at the structure, which DFT may not use (60 atoms): 75 s on 4 vCPUs (AMD EPYC).", "r²SCAN+rVV10 single point, 2 runs (60 atoms, 16 k-points, spin-polarised): 20 s each on 16 vCPUs (Intel Xeon).", "r²SCAN+rVV10 relaxation, 4 runs (60 atoms): from 18 s (12 k-points, 9 steps) to 38 s (72 k-points, 2 steps) on 16 vCPUs, summing to 1.9 min.", "r²SCAN+rVV10 single point with band energies, 2 runs (60 atoms, 16 k-points): 16 s (bands at 31 k-points) and 23 s (bands at 79 k-points) on 16 vCPUs (AMD EPYC).", "Together these used 56 vCPU-minutes."]}}